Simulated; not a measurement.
{"material": "amorphous SiO₂/largely crystalline HfO₂ with an oxide layer of 50% Ca and 50% Po", "family": "dipole layers between amorphous silica and largely crystalline hafnia", "design": {"dopant": "Ca", "codopant": "Po", "share": 50}, "added_cations_1e14_per_cm2": {"Ca": 3.63, "Po": 3.63}, "method": "Learned potentials made this structure. NEP89 quenched the two films, and PET-MAD relaxed them, and then, with every mass set to 25 u, melted the middle of the stack at 5000 K, held it at 3200 K for 4.5 ps, cooled it to 1400 K in 9 ps and then to 100 K, and relaxed it. r²SCAN at 500 eV (PAW, Γ point, dipole correction) then relaxed it for up to 12 steps, towards 0.12 eV/Å. Atoms tagged 0 stayed where the potentials put them, and those tagged 2 moved as one body. The undoped stacks' and crystalline oxides' values were calculated beforehand in the DFT code, with the same PAW files. A threshold shift is the vacuum step of a blank, which is the same stack with a layer of HfO₂, less this stack's.", "check_against_measurements": "This method missed its check: for six elements, differences between mean shifts were 0.32 V off, where 0.25 was allowed and predicting no change gives 0.44. That supports a large change's direction, and not its size. The other quantities are unchecked. No measured shift was compared for Ca. No measured shift was compared for Po.", "limits": "There is no silicon channel, gate metal or fixed charge, and the layer was put at the interface by hand. The potentials have no explicit long-range electrostatics. PET-MAD's energies favour large dipoles more than r²SCAN's do, so it probably exaggerates differences between layers. The slab's free faces can set its gap. The melt's height is fixed by an assumed volume for each oxide, which the added thickness mostly repeats.", "note": "This is one small glass. Its step scatters from glass to glass by 0.6 to 1.2 V, depending on the layer, so only the mean of many is a prediction. A state's shares are as the DFT code divides it among the atoms, and another division would give other shares.", "zero_of_the_shifts": "The blank only adds HfO₂ to HfO₂, which should shift nothing, yet its vacuum step lies 0.26 ± 0.05 V from that of the stack with no layer, for an unknown cause. So the zero of these shifts is unsure by about that much, and those from the blank were mostly more negative than the measured ones.", "threshold_shift_of_all_cells_V": {"mean": -0.968, "standard_error": 0.074, "cells": 127, "mean_from_the_stack_with_no_layer": -0.707}, "r2SCAN": {"vacuum_step_hafnia_less_silica_eV": 0.807, "slab_gap_eV": 0.972, "highest_filled_state_shares": {"O": 0.96, "Si": 0.0, "Hf": 0.04, "Ca": 0.0, "Po": 0.0}, "lowest_empty_state_shares": {"O": 0.47, "Si": 0.04, "Hf": 0.01, "Ca": 0.0, "Po": 0.49}, "threshold_shift_V": -2.806, "largest_force_left_eV_per_angstrom": 0.189, "dopants": {"Ca": {"effective_coordination_number": 4.7, "oxygen_bond_angstrom": 2.355, "share_of_its_oxygens_on_Si": 0.25, "share_of_its_oxygens_on_Hf": 0.8}, "Po": {"effective_coordination_number": 3.62, "oxygen_bond_angstrom": 2.08, "share_of_its_oxygens_on_Si": 0.19, "share_of_its_oxygens_on_Hf": 0.75}}, "Si_O_Si_bridges": 44, "oxygens_on_one_Si": 8, "O_O_bonds": 0}, "HSE06_on_that_structure": {"vacuum_step_hafnia_less_silica_eV": 0.834, "slab_gap_eV": 1.888}, "structure_from_the_learned_potentials": {"cell_angstrom": [10.5, 10.5, 29.0], "elements": "O O O O Si O O Si O O O Si O O Si O O Si O O O O O O O O O O Si O Si O Si O O Si O Si O O O O Si O Si O O Si O O Si Si Si O O Si O O O O O Si Si O Si Si O Si Si Si O O O O O O O O O O O Hf Hf O Hf Hf O O O O O O O O O O O O O Hf O Hf O Hf O O O Hf O O O O Hf O O O O O Hf O Hf O Hf Hf Hf Hf Hf Hf Hf Hf O O O Hf Hf O O Hf O O O Hf O Hf O Ca Ca Po Ca Po O O O Po Ca O O O O O O O O Po", "tags": "10111101010011110011001101001001100010001001010101010111000000010100100111211111222121211122212122222212121112221111221211211111212212222222111211111111111111111111", "positions_angstrom": [[1.274, 2.352, 9.31], [8.316, 8.392, 5.43], [7.851, 2.741, 11.836], [10.172, 10.252, 12.513], [1.441, 3.141, 10.682], [3.655, 10.261, 15.316], [6.318, 6.711, 5.251], [4.355, 3.522, 10.254], [1.421, 1.264, 5.505], [6.977, 1.751, 9.516], [6.534, 1.057, 5.93], [5.37, 5.598, 5.943], [5.495, 10.443, 10.622], [4.311, 4.91, 9.434], [3.486, 9.888, 13.759], [0.582, 7.07, 14.904], [9.181, 1.003, 5.571], [1.27, 0.757, 8.802], [4.792, 4.658, 17.563], [7.451, 9.945, 12.426], [0.269, 9.429, 5.706], [5.67, 9.144, 5.738], [2.961, 0.723, 13.01], [3.093, 7.186, 9.374], [2.613, 5.385, 7.546], [6.913, 6.702, 11.275], [7.86, 4.992, 8.107], [8.038, 2.604, 7.288], [6.406, 2.936, 12.553], [3.978, 0.631, 5.706], [2.709, 4.539, 6.162], [9.264, 6.253, 10.01], [5.917, 10.43, 12.208], [3.137, 3.019, 6.459], [5.168, 0.045, 8.003], [8.206, 8.943, 8.33], [1.074, 10.416, 10.177], [0.126, 0.5, 6.089], [1.202, 4.577, 5.569], [2.591, 0.856, 7.875], [4.518, 2.186, 9.376], [9.595, 8.329, 7.751], [6.825, 8.054, 6.012], [2.87, 6.203, 12.286], [2.78, 1.459, 6.374], [5.773, 1.457, 12.771], [8.992, 4.563, 5.768], [8.271, 7.325, 10.834], [10.44, 6.802, 5.777], [8.934, 9.213, 14.533], [10.389, 5.257, 6.25], [0.085, 0.7, 11.291], [3.793, 6.082, 8.387], [0.735, 2.143, 11.787], [9.134, 3.539, 9.74], [8.269, 2.3, 10.332], [3.939, 5.173, 5.274], [8.042, 10.459, 7.764], [7.034, 8.044, 7.641], [0.086, 0.824, 7.701], [4.993, 6.322, 7.343], [9.786, 8.22, 6.136], [7.77, 4.099, 6.758], [8.184, 8.696, 9.906], [9.235, 4.966, 8.977], [5.565, 0.934, 9.344], [6.305, 4.276, 6.099], [5.329, 0.082, 6.38], [8.864, 9.316, 12.934], [7.97, 1.132, 6.653], [10.423, 5.112, 7.885], [4.882, 9.468, 12.993], [9.583, 0.691, 16.375], [7.252, 6.215, 16.128], [5.777, 7.047, 23.695], [2.192, 4.763, 14.865], [4.476, 3.586, 20.102], [4.43, 1.56, 17.787], [1.153, 9.063, 17.832], [3.855, 2.926, 15.608], [8.54, 1.795, 21.932], [1.82, 8.792, 23.321], [4.406, 0.044, 22.222], [6.715, 10.052, 18.046], [9.653, 3.545, 22.222], [5.433, 5.285, 19.449], [5.818, 5.29, 21.739], [9.865, 3.578, 20.132], [1.236, 1.638, 14.982], [9.491, 0.265, 19.883], [8.219, 7.041, 23.747], [2.967, 0.043, 23.746], [3.291, 5.294, 21.933], [1.211, 3.456, 17.202], [0.526, 7.045, 23.693], [2.014, 5.41, 18.538], [5.777, 3.543, 23.697], [0.569, 8.791, 21.736], [2.968, 3.543, 23.749], [1.819, 5.293, 23.321], [8.218, 0.042, 23.745], [7.072, 8.792, 23.322], [3.189, 6.666, 16.439], [1.82, 1.791, 23.321], [9.861, 6.489, 19.366], [0.568, 5.294, 21.735], [4.703, 10.386, 20.113], [10.292, 2.557, 16.085], [4.523, 7.064, 20.084], [3.29, 1.794, 21.933], [8.542, 8.792, 21.932], [8.539, 5.294, 21.931], [7.906, 10.022, 16.256], [4.458, 8.795, 17.68], [4.642, 6.698, 14.399], [7.336, 4.986, 19.132], [8.218, 3.544, 23.749], [5.818, 1.785, 21.739], [5.85, 8.722, 19.415], [0.567, 1.784, 21.737], [8.815, 2.074, 19.39], [6.242, 8.914, 15.657], [7.07, 1.791, 23.323], [5.029, 0.024, 16.726], [5.371, 7.258, 16.209], [0.147, 4.732, 18.638], [2.913, 4.577, 16.834], [2.573, 6.7, 14.453], [4.405, 3.544, 22.225], [8.024, 6.559, 18.173], [2.968, 7.043, 23.747], [5.818, 8.791, 21.739], [9.505, 3.922, 14.856], [9.656, 0.044, 22.22], [7.07, 5.293, 23.323], [3.29, 8.793, 21.932], [0.527, 3.545, 23.691], [4.405, 7.045, 22.222], [5.778, 0.044, 23.695], [0.526, 0.043, 23.693], [0.892, 4.693, 10.623], [5.134, 1.767, 19.584], [5.995, 6.95, 18.153], [9.656, 7.044, 22.22], [7.714, 8.016, 19.587], [2.743, 7.602, 18.545], [5.418, 5.852, 12.53], [10.05, 8.817, 19.068], [0.698, 9.56, 15.543], [9.258, 5.964, 15.041], [2.397, 8.682, 13.795], [9.274, 3.064, 17.752], [6.936, 2.222, 19.137], [1.633, 6.62, 10.805], [6.072, 3.272, 16.064], [2.988, 3.328, 11.115], [9.125, 7.878, 12.156], [8.962, 8.511, 17.312], [9.678, 5.7, 17.014], [6.642, 1.056, 15.88], [6.316, 3.904, 13.8], [9.278, 1.042, 10.418], [5.492, 3.72, 11.386], [2.69, 2.61, 13.982]]}, "structure_after_r2SCAN": {"cell_angstrom": [10.5, 10.5, 29.0], "elements": "O O O O Si O O Si O O O Si O O Si O O Si O O O O O O O O O O Si O Si O Si O O Si O Si O O O O Si O Si O O Si O O Si Si Si O O Si O O O O O Si Si O Si Si O Si Si Si O O O O O O O O O O O Hf Hf O Hf Hf O O O O O O O O O O O O O Hf O Hf O Hf O O O Hf O O O O Hf O O O O O Hf O Hf O Hf Hf Hf Hf Hf Hf Hf Hf O O O Hf Hf O O Hf O O O Hf O Hf O Ca Ca Po Ca Po O O O Po Ca O O O O O O O O Po", "tags": "10111101010011110011001101001001100010001001010101010111000000010100100111211111222121211122212122222212121112221111221211211111212212222222111211111111111111111111", "positions_angstrom": [[1.262, 2.361, 9.282], [8.316, 8.392, 5.43], [7.868, 2.683, 11.832], [10.153, 10.267, 12.494], [1.45, 3.159, 10.649], [3.625, 10.038, 15.192], [6.318, 6.711, 5.251], [4.371, 3.511, 10.244], [1.421, 1.264, 5.505], [6.993, 1.757, 9.492], [6.534, 1.057, 5.93], [5.37, 5.598, 5.943], [5.533, 10.413, 10.579], [4.325, 4.895, 9.416], [3.456, 9.734, 13.615], [0.596, 6.918, 14.816], [9.181, 1.003, 5.571], [1.27, 0.757, 8.802], [4.889, 4.592, 17.425], [7.472, 9.894, 12.379], [0.269, 9.429, 5.706], [5.67, 9.144, 5.738], [2.939, 0.591, 12.897], [3.071, 7.158, 9.378], [2.613, 5.385, 7.546], [6.94, 6.672, 11.23], [7.86, 4.992, 8.107], [8.038, 2.604, 7.288], [6.42, 2.871, 12.546], [3.978, 0.631, 5.706], [2.709, 4.539, 6.162], [9.286, 6.258, 9.979], [5.936, 10.368, 12.171], [3.137, 3.019, 6.459], [5.168, 0.045, 8.003], [8.206, 8.943, 8.33], [1.09, 10.42, 10.176], [0.126, 0.5, 6.089], [1.202, 4.577, 5.569], [2.591, 0.856, 7.875], [4.539, 2.184, 9.349], [9.595, 8.329, 7.751], [6.825, 8.054, 6.012], [2.963, 6.036, 12.225], [2.78, 1.459, 6.374], [5.773, 1.394, 12.734], [8.992, 4.563, 5.768], [8.293, 7.314, 10.802], [10.44, 6.802, 5.777], [8.935, 9.057, 14.463], [10.389, 5.257, 6.25], [0.095, 0.711, 11.286], [3.793, 6.082, 8.387], [0.729, 2.17, 11.755], [9.132, 3.548, 9.751], [8.283, 2.285, 10.322], [3.939, 5.173, 5.274], [8.042, 10.459, 7.764], [7.034, 8.044, 7.641], [0.086, 0.824, 7.701], [4.993, 6.322, 7.343], [9.786, 8.22, 6.136], [7.77, 4.099, 6.758], [8.174, 8.696, 9.895], [9.235, 4.966, 8.977], [5.582, 0.935, 9.336], [6.305, 4.276, 6.099], [5.329, 0.082, 6.38], [8.887, 9.269, 12.888], [7.97, 1.132, 6.653], [10.423, 5.112, 7.885], [4.9, 9.373, 12.892], [9.6, 0.536, 16.247], [7.376, 6.111, 16.013], [5.923, 6.965, 23.567], [2.283, 4.621, 14.728], [4.61, 3.502, 19.962], [4.472, 1.414, 17.67], [1.203, 8.904, 17.804], [3.919, 2.759, 15.515], [8.686, 1.714, 21.805], [1.966, 8.711, 23.194], [4.552, -0.038, 22.094], [6.75, 9.894, 17.914], [9.8, 3.464, 22.094], [5.577, 5.186, 19.362], [5.964, 5.208, 21.611], [9.968, 3.485, 20.021], [1.296, 1.526, 14.896], [9.571, 0.192, 19.744], [8.365, 6.96, 23.62], [3.114, -0.039, 23.618], [3.437, 5.212, 21.806], [1.285, 3.337, 17.069], [0.673, 6.964, 23.566], [2.139, 5.241, 18.452], [5.923, 3.461, 23.569], [0.716, 8.71, 21.609], [3.114, 3.461, 23.622], [1.965, 5.211, 23.194], [8.365, -0.039, 23.618], [7.218, 8.71, 23.195], [3.195, 6.538, 16.37], [1.966, 1.709, 23.194], [10.001, 6.396, 19.223], [0.714, 5.212, 21.608], [4.827, 10.276, 19.983], [10.328, 2.395, 16.02], [4.64, 6.968, 19.959], [3.437, 1.713, 21.805], [8.688, 8.711, 21.805], [8.685, 5.212, 21.804], [7.912, 9.88, 16.184], [4.5, 8.618, 17.575], [4.669, 6.602, 14.35], [7.467, 4.854, 18.998], [8.364, 3.463, 23.621], [5.964, 1.703, 21.612], [5.954, 8.601, 19.343], [0.713, 1.703, 21.61], [8.844, 1.989, 19.358], [6.262, 8.749, 15.562], [7.216, 1.71, 23.196], [5.016, -0.146, 16.606], [5.407, 7.114, 16.173], [0.258, 4.598, 18.544], [2.996, 4.437, 16.748], [2.598, 6.575, 14.422], [4.551, 3.463, 22.098], [8.155, 6.448, 18.054], [3.114, 6.961, 23.619], [5.965, 8.709, 21.611], [9.536, 3.732, 14.773], [9.802, -0.038, 22.092], [7.217, 5.211, 23.196], [3.437, 8.712, 21.804], [0.674, 3.463, 23.564], [4.552, 6.963, 22.095], [5.924, -0.037, 23.567], [0.673, -0.038, 23.566], [0.973, 4.733, 10.554], [5.205, 1.661, 19.458], [6.137, 6.841, 18.066], [9.802, 6.962, 22.092], [7.84, 7.908, 19.484], [2.784, 7.463, 18.523], [5.498, 5.787, 12.543], [10.085, 8.713, 19.02], [0.628, 9.293, 15.603], [9.292, 5.771, 14.959], [2.42, 8.486, 13.518], [9.37, 2.901, 17.691], [6.981, 2.078, 18.875], [1.705, 6.633, 10.883], [6.13, 3.07, 16.094], [3.002, 3.284, 11.083], [9.192, 7.864, 12.076], [9.068, 8.393, 17.193], [9.767, 5.537, 16.896], [6.613, 0.878, 15.743], [6.353, 3.833, 13.793], [9.306, 1.04, 10.373], [5.515, 3.672, 11.374], [2.736, 2.471, 13.927]]}, "run_times": ["melt and quench of 2 cells with the learned potential PET-MAD, 64 runs (164 atoms): 1,978 to 8,835 s each on 4 vCPUs (AMD EPYC, Intel Xeon).", "r²SCAN relaxation, 127 runs (164 atoms): 495 to 2,556 s each on 16 vCPUs (AMD EPYC, Intel Xeon).", "HSE06 single point, 4 runs (164 atoms): 1,406 to 2,789 s each on 16 vCPUs (Intel Xeon)."]}